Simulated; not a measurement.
{"material": "MgCuSn", "structure_type": "space group F-43m", "space_group": "F-43m (216)", "method": "Plane-wave PAW DFT, on a perfect, fully ordered crystal. r²SCAN, PBEsol and RPBE each relaxed it at 0 K within its space group, and searched its primitive cell for a lower electronic or magnetic state. Each keeps its own lattice. The main method is r²SCAN, whose lattice and moments any further method takes, with no such search. Spin–orbit coupling is left out unless it's named. The linearised Boltzmann equation was solved with harmonic phonons and their couplings from density-functional perturbation theory. It leaves out thermal expansion, anharmonicity, defects, and scattering by other electrons or by spins. A mean resistivity is that of the mean conductivity. A mean free path is the Fermi surface's ρλ over the resistivity, unless it's weighted by the current.", "lab_check": "This method missed its lab check. At room temperature the main method differed from the measured phonon-limited resistivities of 10 compounds by a factor of 1.6 on average (7 too low). Studies of one compound can differ by 70%. It differed from 16 less certain values, most of which include defects' resistance, by a factor of 1.9 on average (15 too low).", "conventional_cell_by_method": {"r²SCAN": {"a_A": 6.178}, "PBEsol": {"a_A": 6.1541}, "RPBE": {"a_A": 6.3156}}, "primitive_cell_in_r²SCAN": {"vectors_A": [[0.0, 3.089, 3.089], [3.089, 0.0, 3.089], [3.089, 3.089, 0.0]], "fractional_sites": [["Mg", 0.0, 0.0, 0.0], ["Cu", 0.25, 0.25, 0.25], ["Sn", 0.5, 0.5, 0.5]]}, "by_method": {"r²SCAN": {"resistivity_uohm_cm": {"295 K": 5.77, "373 K": 7.43, "673 K": 13.7}, "at_295_K": {"mean_free_path_nm": 18.6, "current_weighted_mean_free_path_nm": 19.4}, "on_the_0_K_Fermi_surface": {"electron_phonon_coupling": 0.277, "transport_coupling": 0.259, "log_mean_phonon_meV": 15.7, "squared_plasma_energy_eV2": 50.7}}, "PBEsol": {"resistivity_uohm_cm": {"295 K": 5.44, "373 K": 7.0, "673 K": 12.9}, "at_295_K": {"mean_free_path_nm": 19.5, "current_weighted_mean_free_path_nm": 20.4}, "on_the_0_K_Fermi_surface": {"electron_phonon_coupling": 0.26, "transport_coupling": 0.24, "log_mean_phonon_meV": 15.4, "squared_plasma_energy_eV2": 49.9}}, "RPBE": {"resistivity_uohm_cm": {"295 K": 6.72, "373 K": 8.63, "673 K": 15.9}, "at_295_K": {"mean_free_path_nm": 16.7, "current_weighted_mean_free_path_nm": 17.5}, "on_the_0_K_Fermi_surface": {"electron_phonon_coupling": 0.291, "transport_coupling": 0.267, "log_mean_phonon_meV": 14.1, "squared_plasma_energy_eV2": 45.2}}, "r²SCAN with spin–orbit coupling": {"resistivity_uohm_cm": {"295 K": 6.07, "373 K": 7.81, "673 K": 14.4}, "at_295_K": {"mean_free_path_nm": 18.0, "current_weighted_mean_free_path_nm": 18.8}, "on_the_0_K_Fermi_surface": {"electron_phonon_coupling": 0.278, "transport_coupling": 0.261, "log_mean_phonon_meV": 15.6, "squared_plasma_energy_eV2": 48.5}}}, "mean_resistivity_at_295_K": {"range_across_methods_as_percent_of_their_mean": 21.0, "over_copper's_in_the_same_functional": {"r²SCAN": 3.48, "PBEsol": 3.35, "RPBE": 3.6, "r²SCAN with spin–orbit coupling": 3.66}}, "convergence_in_r²SCAN_at_295_K": {"meshes": {"electrons": [16, 16, 16], "phonons": [4, 4, 4], "scattering": [16, 16, 16]}, "compared_with": {"electrons": [24, 24, 24], "phonons": [6, 6, 6], "scattering": [24, 24, 24]}, "largest_change_of_the_resistivity_along_an_axis_percent": -0.1}, "run_times": ["r²SCAN relaxation of the crystal, with a search for lower electronic states, in the DFT code (3 atoms): 13 s on 32 vCPUs (AMD EPYC).", "PBEsol relaxation of the crystal, with a search for lower electronic states, in the DFT code (3 atoms): 16 s on 32 vCPUs (AMD EPYC).", "RPBE relaxation of the crystal, with a search for lower electronic states, in the DFT code (3 atoms): 13 s on 32 vCPUs (AMD EPYC).", "r²SCAN phonons and phonon-limited resistivity, in the DFT code, 2 runs (3 atoms): 42 to 117 s each on one H100.", "PBEsol phonons and phonon-limited resistivity, in the DFT code (3 atoms): 65 s on one H100.", "RPBE phonons and phonon-limited resistivity, in the DFT code, 2 runs (3 atoms): 128 to 218 s each on 32 vCPUs (AMD EPYC, AMD EPYC 9755).", "r²SCAN with spin–orbit coupling phonons and phonon-limited resistivity, in the DFT code, 2 runs (3 atoms): 1,318 to 1,896 s each on 32 vCPUs (AMD EPYC 9755, Intel Xeon).", "r²SCAN phonons and phonon-limited resistivity, in the DFT code (3 atoms): 289 s on 32 vCPUs (Intel Xeon).", "PBEsol phonons and phonon-limited resistivity, in the DFT code (3 atoms): 253 s on 32 vCPUs (AMD EPYC)."]}